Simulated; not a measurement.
{"formula": "AcSiBO5", "space_group": "P3_121", "property": "spin–orbit splittings at the band edges", "method": {"name": "r²SCAN with spin–orbit coupling", "program": "dft", "known_error": "In our tests on 11 semiconductors with no atom heavier than tellurium, r²SCAN's split-off energies were typically 5% under the measured ones (in Carrier and Wei, arXiv:cond-mat/0403409), while its gaps are usually too narrow, and its spin splittings have had only one test against measurement (Sakano et al., arXiv:1205.3005)."}, "notes": ["The bands, and so the gap, were made self-consistent with spin–orbit coupling, with no atom moved.", "The remaining notes are on the crystal's structure and ground state.", "The gap in r²SCAN is typically 20 to 30% too narrow, by our tests."], "values": {"r²SCAN_gap_without_the_coupling_eV": 5.89, "r²SCAN_gap_with_the_coupling_eV": 5.89, "valence_top_at": "Γ", "conduction_bottom_at": "Γ", "valence_spin_splitting_meV": 2, "valence_spin_splitting_coefficient_α_eV_Å": 0.05, "conduction_spin_splitting_meV": 0, "conduction_spin_splitting_coefficient_α_eV_Å": "under 0.05"}, "structure": {"cell": {"a": 6.989, "c": 6.886}, "sites": [["Ac", "3a", 0.3949, 0, "1/3"], ["Si", "3b", 0.4086, 0, "5/6"], ["B", "3a", 0.8935, 0, "1/3"], ["O", "3b", 0.9633, 0, "5/6"], ["O", "6c", 0.1377, 0.5949, 0.3253], ["O", "6c", 0.1484, 0.3359, 0.029]], "relaxed_in": "r²SCAN", "starting_structure": "a guess, made by putting other elements into another crystal's structure, and relaxing or resizing it with learned potentials"}, "ground_state": {"method": "r²SCAN", "program": "dft", "energy_above_hull_meV_per_atom": 0, "magnetic_order": "none"}, "notes_on_the_results": {"notes": ["Without the coupling, neither edge is a threefold level that lies clear of the other bands, so no split-off energy is given.", "Spins at the valence edge: the band's two branches lie 2.2 meV apart. The edge lies 0.022 Å⁻¹ from Γ, where time reversal makes them meet, and under 1 meV higher than the band there. Near Γ they part by 2αk, with a linear coefficient α of 0.05 eV Å across [0 0 1] and under 0.05 along it. The spins point towards the point or away from it, in a radial pattern, one way where k lies along [0 0 1] and the other way where it lies across that. Their component along any one axis makes up at most 46% of their squared length, with each direction of k weighted by its splitting squared. Rashba's pattern makes up 0% of the spins' squared length, with the same weights.", "Spins at the conduction edge: the band's two branches lie within 1 meV of each other. Near Γ they have no splitting that is linear in k, or one with a coefficient under 0.05 eV Å. The fit gives about 0.006, which is too small to be resolved here.", "The remaining notes are on the crystal's structure and ground state.", "The crystal's relaxation began in space group P3_1 with 24 atoms in the primitive cell, and ended within 0.03 Å of the higher symmetry of space group P3_121."]}, "run_times": {"this_property": ["r²SCAN+SOC single point with band energies (24 atoms, 4×4×4 k-mesh, with a search for the band edges over many further k-points): 11 min on 16 vCPUs (Intel Xeon)."]}}